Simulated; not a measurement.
{"series": "added X (0.8 per nm², or 1/16 for each (1×1) cell of the unreconstructed face), on bare Pd(100)", "what_changes": "the halogen X", "about": "These values are gathered from the members' own records, and the series may have further members that aren't given here. A pair of members is compared in the methods that have both. The methods disagree on it if two put it in opposite orders, each by more than any stated margin, and it's otherwise too close to tell if one is within that margin. Signs are counted likewise. A percentage is null where the mean size is within the margin. Agreement between methods doesn't show that they're right.", "quantities": [{"quantity": "the mean energy of 1/2 X₂(g) → X(surface), in eV", "methods_and_checks": ["r²SCAN+rVV10, on the lowest structures that a search on learned potentials and DFT's relaxations found. A mean or a change counts from the starting surface. RPBE and rev-vdW-DF2 are single points on the r²SCAN+rVV10 structures and lattice, and of those only rev-vdW-DF2 has dispersion. The cell keeps the untreated lattice, so a modified layer can be strained. Energies have no zero-point, thermal or spin–orbit terms, and none is a barrier. Against measurements, r²SCAN+rVV10 overbound atoms on metals by a mean 12% of their bonds (28% for halogens), where RPBE erred by 5%, and its shifts of levels were off by 38%. Both missed our marks."], "members": [{"member": "F", "note": "The added atoms lie on the surface, and break none of its back bonds. Its own record lists a doubt.", "r²SCAN+rVV10": -2.7, "RPBE": -2.11, "rev-vdW-DF2": -2.4}, {"member": "Cl", "note": "The added atoms lie on the surface, and break none of its back bonds. Its own record lists a doubt.", "r²SCAN+rVV10": -2.41, "RPBE": -1.55, "rev-vdW-DF2": -2.09}, {"member": "Br", "note": "The added atoms lie on the surface, and break none of its back bonds. Its own record lists a doubt.", "r²SCAN+rVV10": -2.5, "RPBE": -1.62, "rev-vdW-DF2": -2.2}], "agreement": {"margin": 0.03, "all methods": {"on_each_member's_sign": {"agree": 3, "disagree": 0}, "on_each_pair's_order": {"agree": 3, "disagree": 0}}, "RPBE against r²SCAN+rVV10": {"on_each_member's_sign": {"agree": 3, "disagree": 0}, "on_each_pair's_order": {"agree": 3, "disagree": 0}, "mean_difference": 0.777, "mean_absolute_difference_as_percent_of_the_mean_size": 30.6, "mean_absolute_difference_in_changes_between_members_as_percent_of_their_mean_size": 100.0}, "rev-vdW-DF2 against r²SCAN+rVV10": {"on_each_member's_sign": {"agree": 3, "disagree": 0}, "on_each_pair's_order": {"agree": 3, "disagree": 0}, "mean_difference": 0.307, "mean_absolute_difference_as_percent_of_the_mean_size": 12.1, "mean_absolute_difference_in_changes_between_members_as_percent_of_their_mean_size": 6.9}}}, {"quantity": "the change of the work function, in eV", "methods_and_checks": ["r²SCAN+rVV10, on the lowest structures that a search on learned potentials and DFT's relaxations found. A mean or a change counts from the starting surface. RPBE and rev-vdW-DF2 are single points on the r²SCAN+rVV10 structures and lattice, and of those only rev-vdW-DF2 has dispersion. The cell keeps the untreated lattice, so a modified layer can be strained. Energies have no zero-point, thermal or spin–orbit terms, and none is a barrier. Against measurements, r²SCAN+rVV10 overbound atoms on metals by a mean 12% of their bonds (28% for halogens), where RPBE erred by 5%, and its shifts of levels were off by 38%. Both missed our marks."], "members": [{"member": "F", "note": "Its own record lists a doubt.", "r²SCAN+rVV10": 0.27, "RPBE": 0.25, "rev-vdW-DF2": 0.25}, {"member": "Cl", "note": "Its own record lists a doubt.", "r²SCAN+rVV10": 0.07, "RPBE": 0.05, "rev-vdW-DF2": 0.02}, {"member": "Br", "note": "Its own record lists a doubt.", "r²SCAN+rVV10": -0.01, "RPBE": -0.04, "rev-vdW-DF2": -0.07}], "agreement": {"margin": 0.03, "all methods": {"on_each_member's_sign": {"agree": 1, "disagree": 0, "too_close_to_tell": 2}, "on_each_pair's_order": {"agree": 3, "disagree": 0}}, "RPBE against r²SCAN+rVV10": {"on_each_member's_sign": {"agree": 2, "disagree": 0, "too_close_to_tell": 1}, "on_each_pair's_order": {"agree": 3, "disagree": 0}, "mean_difference": -0.0233, "mean_absolute_difference_as_percent_of_the_mean_size": 20.0, "mean_absolute_difference_in_changes_between_members_as_percent_of_their_mean_size": 3.6}, "rev-vdW-DF2 against r²SCAN+rVV10": {"on_each_member's_sign": {"agree": 1, "disagree": 0, "too_close_to_tell": 2}, "on_each_pair's_order": {"agree": 3, "disagree": 0}, "mean_difference": -0.0433, "mean_absolute_difference_as_percent_of_the_mean_size": 37.1, "mean_absolute_difference_in_changes_between_members_as_percent_of_their_mean_size": 14.3}}}, {"quantity": "the energy to take off Pd(g), in eV", "methods_and_checks": ["r²SCAN+rVV10. Each value is one local removal from the lowest structure that a search found, with ligands from within 5 Å. What stays behind was only relaxed, so a value is an upper bound, and can jump by several eV between members with the atom that was within reach and how well its hole heals. All the methods share those structures, so their agreement doesn't make such a jump a trend in etching. None has been checked against a measurement. RPBE and rev-vdW-DF2 are single points on the r²SCAN+rVV10 structures and lattice, and of those only rev-vdW-DF2 has dispersion. The cell keeps the untreated lattice, so a modified layer can be strained. Energies have no zero-point, thermal or spin–orbit terms, and none is a barrier."], "members": [{"member": "F", "note": "Bonds cut: 8 Pd–Pd and 1 Pd–F. Its own record lists a doubt.", "r²SCAN+rVV10": 4.92, "RPBE": 3.47, "rev-vdW-DF2": 4.56}, {"member": "Cl", "note": "Bonds cut: 8 Pd–Pd and 1 Pd–Cl. Its own record lists a doubt.", "r²SCAN+rVV10": 4.98, "RPBE": 3.38, "rev-vdW-DF2": 4.52}, {"member": "Br", "note": "Bonds cut: 8 Pd–Pd and 1 Pd–Br. Its own record lists a doubt.", "r²SCAN+rVV10": 5.04, "RPBE": 3.46, "rev-vdW-DF2": 4.59}], "agreement": {"margin": 0.03, "all methods": {"on_each_member's_sign": {"agree": 3, "disagree": 0}, "on_each_pair's_order": {"agree": 1, "disagree": 1, "too_close_to_tell": 1}}, "RPBE against r²SCAN+rVV10": {"on_each_member's_sign": {"agree": 3, "disagree": 0}, "on_each_pair's_order": {"agree": 1, "disagree": 1, "too_close_to_tell": 1}, "mean_difference": -1.54, "mean_absolute_difference_as_percent_of_the_mean_size": 31.0, "mean_absolute_difference_in_changes_between_members_as_percent_of_their_mean_size": 125.0}, "rev-vdW-DF2 against r²SCAN+rVV10": {"on_each_member's_sign": {"agree": 3, "disagree": 0}, "on_each_pair's_order": {"agree": 1, "disagree": 1, "too_close_to_tell": 1}, "mean_difference": -0.423, "mean_absolute_difference_as_percent_of_the_mean_size": 8.5, "mean_absolute_difference_in_changes_between_members_as_percent_of_their_mean_size": 83.3}}}]}